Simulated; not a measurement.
{"formula": "Ba4SrO5", "space_group": "I4/m", "property": "Seebeck coefficient against doping and temperature", "of": {"carriers": "electrons"}, "method": {"name": "Boltzmann equation at a constant relaxation time, on HSE06's bands with spin–orbit coupling, as our own script fitted them to its levels and r²SCAN's", "program": "The DFT code and BoltzTraP2 26.3.1"}, "notes": ["BoltzTraP2 interpolated the bands from 295 k-points that symmetry leaves distinct, and misses further points near the edges by about 1 meV.", "Each mass is that of one parabolic band with as many electrons and the same conductivity or Seebeck coefficient.", "The values without an axis are for grains of all orientations side by side.", "While one sign of carrier conducts, the coefficient depends on how the relaxation time changes with energy, and not on its length. The second set of values has scattering in proportion to the density of states, which in doped crystals missed measurements by more, nearly always falling short, and sometimes had the wrong sign.", "The highest power factor is sought among the dopings of 10¹⁷ to 10²¹ per cm³ that give the coefficient the carriers' own sign, and leave the Fermi level within 0.5 eV of the gap.", "Doping only moves the Fermi level in the static crystal's bands, which is crude at 10²¹ per cm³. Phonon drag and polarons are left out, and whether the crystal can be so doped or so heated isn't calculated.", "The remaining notes are on the crystal's structure and ground state.", "The gap in r²SCAN is typically 20 to 30% too narrow, by our tests."], "caution": "Some of these results are doubtful; see the notes after them.", "structure": {"cell": {"a": 8.648, "c": 5.472}, "sites": [["Ba", "8h", 0.2024, 0.3985, 0], ["Sr", "2a", 0, 0, 0], ["O", "2b", 0, 0, 0.5], ["O", "8h", 0.0953, 0.7137, 0]], "relaxed_in": "r²SCAN", "starting_structure": "a calculated one from the Alexandria database"}, "values": {"net_doping_per_cm3": [1e+18, 1e+19, 1e+20, 1e+21], "seebeck_coefficient_microvolt_per_K": {"300 K": [-516, -320, -140, -34], "600 K": [-606, -408, -217, -65], "900 K": [-657, -459, -264, -94]}, "seebeck_coefficient_with_scattering_by_density_of_states_microvolt_per_K": {"300 K": [-462, -269, -106, -21], "600 K": [-558, -361, -175, -42], "900 K": [-611, -413, -221, -64]}, "seebeck_coefficient_by_axis_microvolt_per_K": {"a": {"300 K": [-514, -318, -139, -33], "600 K": [-604, -407, -216, -63], "900 K": [-655, -457, -262, -91]}, "c": {"300 K": [-522, -325, -143, -36], "600 K": [-609, -412, -220, -70], "900 K": [-661, -463, -268, -100]}}, "conductivity_over_relaxation_time_1e18_per_ohm_m_s": {"300 K": [0.055, 0.55, 5.5, 53], "600 K": [0.054, 0.54, 5.4, 51], "900 K": [0.053, 0.53, 5.3, 50]}, "conductivity_over_relaxation_time_by_axis_1e18_per_ohm_m_s": {"a": {"300 K": [0.057, 0.57, 5.6, 53], "600 K": [0.055, 0.55, 5.5, 51], "900 K": [0.054, 0.54, 5.3, 49]}, "c": {"300 K": [0.051, 0.51, 5.2, 52], "600 K": [0.052, 0.52, 5.2, 51], "900 K": [0.052, 0.52, 5.2, 51]}}, "fermi_level_above_the_conduction_band_bottom_eV": {"300 K": [-0.09, -0.02, 0.06, 0.3], "600 K": [-0.23, -0.11, 0.03, 0.29], "900 K": [-0.4, -0.22, -0.02, 0.28]}, "conductivity_mass_in_electron_masses": {"300 K": [0.51, 0.52, 0.52, 0.53], "600 K": [0.52, 0.52, 0.52, 0.55], "900 K": [0.53, 0.53, 0.53, 0.56]}, "seebeck_mass_in_electron_masses": {"300 K": [1.2, 1.2, 1.2, 1.1], "600 K": [1.2, 1.2, 1.2, 1.1], "900 K": [1.2, 1.2, 1.2, 1.1]}, "highest_power_factor_over_relaxation_time_1e10_W_per_m_K2_s": {"300 K": 11, "600 K": 30, "900 K": 51}, "doping_at_that_power_factor_per_cm3": {"300 K": 1e+20, "600 K": 3e+20, "900 K": 4e+20}, "seebeck_coefficient_at_that_power_factor_microvolt_per_K": {"300 K": -133, "600 K": -133, "900 K": -148}, "gap_of_these_bands_eV": 3.45}, "ground_state": {"method": "r²SCAN", "program": "dft", "energy_above_hull_meV_per_atom": 15, "magnetic_order": "none"}, "notes_on_the_results": {"notes": ["The bands are r²SCAN's, corrected by a fit to HSE06's own levels at 49 k-points. Near the edges the fit misses a point that is left out of it by about 3 meV, on average.", "The bands have a gap of 3.45 eV, against a gap of 2.50 eV in r²SCAN with spin–orbit coupling.", "Within 0.3 eV of their bottom, the conduction bands have minima at the zone-boundary point k = (1, 0, 0) (one valley) and at the zone-boundary point k = (0.5, 0.5, 0) (2 valleys, 0.01 eV higher). Here k is in the reciprocal axes of the conventional cell. Valleys with a barrier of under 15 meV between them count as one."], "on_the_method": {"known_error": "In our only tests with gaps over 1 eV in r²SCAN, on three oxides and TiCoSb, whose gaps reach 2.2 eV, it fell short of all 14 measured coefficients, typically by a third."}}, "run_times": {"this_property": ["r²SCAN+SOC single point with band energies, 5 runs (10 atoms, 45 k-points): from 6 s (bands at 8 k-points) to 29 s (bands at 96 k-points) on 16 vCPUs (AMD EPYC), summing to 90 s.", "Gaussian-process model of a hybrid's correction to the bands, 3 runs: 2 to 3 s each on 4 vCPUs (AMD EPYC), summing to 7 s.", "HSE06+SOC single point with band energies, 2 runs (10 atoms, 24 k-points, light settings): 85 s (bands at 18 k-points) and 2.3 min (bands at 23 k-points) on 16 vCPUs (AMD EPYC).", "BoltzTraP2, band interpolation and Boltzmann transport (10 atoms, 15 bands, 295 irreducible k-points): 6 s on 4 vCPUs (AMD EPYC).", "BoltzTraP2, band interpolation and search for valleys (10 atoms, 15 bands, 295 irreducible k-points): 3 s on 4 vCPUs (AMD EPYC).", "Together these used 84 vCPU-minutes."]}}